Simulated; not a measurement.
{"formula": "BiPoI", "space_group": "P3m1", "property": "one free layer's structure and bands, and the energy to peel it off the crystal", "method": {"name": "r²SCAN+rVV10", "program": "dft", "known_error": "In our tests its exfoliation energies lay within the wide scatter of measurements for three crystals and 35% under the one measurement for a fourth, the gaps of 11 monolayers were on average a fifth narrower than tunnelling spectra give on a substrate (which itself narrows them), and the ionisation energies of three dichalcogenides were within 0.15 eV of the usual values on a substrate, so that with the narrow gaps their affinities came out 0.4 to 0.6 eV too large, while wide-gap BN's ionisation energy was 1.5 eV too small."}, "notes": ["A layer's two faces differ, and the crystal's layers all point one way, so the free layer's energy includes that of the field across it, which the crystal lacks.", "The layer is polar, so its ionisation energies and affinities are for its lower face and then its upper one, by the heights in its structure.", "The layer was relaxed with about 14 Å of vacuum between its images, keeping its symmetry, and wasn't tested for distortions or unstable vibrations. Its cell is converged to about 0.3% by its stress, with any steps made between relaxations in fixed cells.", "The space group and the ground state are the bulk crystal's, as are the sizes of the errors in the later notes, though their warnings about the method hold for the layer too.", "The remaining notes are on the crystal's structure and ground state.", "Nearly all the compounds of Po from which the hull is built are copies of like elements' compounds, so a missing competing phase is likelier than usual.", "Without spin–orbit coupling, the gap in r²SCAN+rVV10 of a compound of Pb, Bi or Po can be far wider than the real one, as it is in PbTe and Bi₂Te₃.", "With spin–orbit coupling a gap in r²SCAN+rVV10 is usually too narrow, so it needn't be nearer the real one than the gap without."], "caution": "Some of these results are doubtful; see the notes after them.", "structure": {"free_layer": {"layer_group_in_its_standard_setting": "p3m1", "cell": {"a": 4.413, "b": 4.413, "gamma": 120.0}, "columns": ["element", "x", "y", "height_Å"], "atoms": [["Bi", 0.0, 0.0, 0.126], ["Po", 0.6667, 0.3333, 1.918], ["I", 0.3333, 0.6667, -1.918]], "relaxed_in": "r²SCAN+rVV10"}, "bulk_crystal": {"cell": {"a": 4.413, "c": 6.976}, "sites": [["Bi", "1a", 0, 0, 0], ["Po", "1b", "1/3", "2/3", 0.2551], ["I", "1c", "2/3", "1/3", 0.6965]], "relaxed_in": "r²SCAN+rVV10", "starting_structure": "a calculated one, made by putting other elements into a structure from the Materials Project or the Crystallography Open Database, with its cell estimated from like compounds, by learned potentials and a fit to DFT's volumes"}}, "values": {"exfoliation_energy_meV_per_Å2": 18.4, "exfoliation_energy_meV_per_atom": 104, "layer_band_gap_eV": 1.61, "layer_gap_is_direct": false, "layer_least_direct_gap_eV": 1.9, "layer_valence_top_at": "a point 0.3 of the way from Γ to K", "layer_conduction_bottom_at": "Γ", "layer_ionisation_energy_eV": [6.18, 5.34], "layer_electron_affinity_eV": [4.57, 3.73], "layer_step_in_vacuum_level_eV": 0.84, "layer_magnetic_order": "none", "layer_thickness_between_outermost_nuclei_Å": 3.84, "layer_strain_when_freed_percent": 0.0, "layer_spacing_in_the_crystal_Å": 6.98, "shortest_contact_between_layers_Å": 4.0}, "ground_state": {"method": "r²SCAN+rVV10", "program": "dft", "energy_above_hull_meV_per_atom": 0, "magnetic_order": "none"}, "notes_on_the_results": {"notes": ["Where the edges lie is less sure than the gap, since other valleys may come close.", "The layer's gap in HSE06 isn't given, since that is set up only for a layer with a gap of its own whose two faces' vacuum levels differ by under 0.5 eV.", "In the DFT code's r²SCAN+rVV10, with no dipole correction, the layer's gap is 0.15 eV with spin–orbit coupling and 1.61 eV without. The gaps alone don't show whether it has inverted the bands. Without the dipole correction, the field of the layer's images can move both these results, so neither can be set against the 1.61 eV that it has with that correction.", "The gap with spin–orbit coupling isn't given as a value, since its run lacks a dipole correction.", "The layer's values leave out spin–orbit coupling, which can narrow a gap by up to about 1 eV, and move its edges, where they have Bi, Po or I states.", "The shortest contact between the crystal's layers is Po–I, which may be partly a chemical bond, unlike those in the van der Waals crystals of our tests."]}, "run_times": {"this_property": ["r²SCAN+rVV10 single point, 8 runs (3 atoms): from 7 s to 23 s (both of those: 294 k-points) on 4 vCPUs (AMD EPYC), summing to 1.9 min.", "r²SCAN+rVV10 relaxation in a fixed cell, 2 runs (3 atoms, 49 k-points, cell with vacuum, 5 steps): 44 to 71 s each on 4 vCPUs (AMD EPYC).", "r²SCAN+rVV10 single point with band energies, 8 runs (3 atoms, 25 k-points, cell with vacuum): from 10 s (bands at 19 k-points) to 27 s (bands at 50 k-points) on 4 vCPUs (AMD EPYC), summing to 2.1 min.", "r²SCAN+rVV10+SOC single point with band energies (3 atoms, 36 k-points, bands at 10 k-points, cell with vacuum): 31 s on 4 vCPUs (AMD EPYC).", "r²SCAN+rVV10+SOC single point with band energies (3 atoms, 36 k-points, with a search for the band edges over many further k-points, cell with vacuum): 43 s on 16 vCPUs (AMD EPYC).", "Together these used 37 vCPU-minutes."]}}